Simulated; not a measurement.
{"formula": "ZrNi2Ga2", "space_group": "P4/nmm", "property": "relaxed structure and formation energy", "method": {"name": "r²SCAN", "program": "dft", "known_error": "On magnetic metals in our tests, it missed measured formation enthalpies by 0.08 eV per atom and volumes by 2% on average. Its competing phases and elements may have used any of our builds. Put on one zero, their energies agreed within 0.13 meV per atom in nine of ten, but about one magnetic run in fifty ended in another state."}, "notes": ["A learned potential took the relaxation's first steps, and DFT finished it. No distortion of lower symmetry was looked for, except any that an order of spins or orbitals brings, so the crystal may be unstable against one.", "The hull is built from a list of measured and predicted phases of these elements, in the same method. Most of those were relaxed by a learned potential and then loosely by DFT, which in a few left the potential's cell as it was.", "In our tests the cohesive energies of 22 transition metals missed by 0.4 eV per atom on average, and a compound carries its elements' errors in proportion.", "The states at the Fermi level are averaged over about 0.1 eV.", "A label such as Ni1 counts that element's sites, in the structure's order.", "The formation energy is relative to ω-Zr (lower in r²SCAN than its usual form), ferromagnetic fcc Ni and α-Ga.", "Our list of phases has no other structure of this formula, so none was compared."], "caution": "Some of these results are doubtful; see the notes after them.", "structure": {"origin_choice": 2, "cell": {"a": 3.835, "c": 10.016}, "sites": [["Zr", "2c", 0.25, 0.25, 0.2599], ["Ni", "2a", 0.75, 0.25, 0], ["Ni", "2c", 0.25, 0.25, 0.6396], ["Ga", "2b", 0.75, 0.25, 0.5], ["Ga", "2c", 0.25, 0.25, 0.8652]], "relaxed_in": "r²SCAN", "before_relaxation": {"source": "a calculated one from the Alexandria database", "space_group": "P4/nmm", "origin_choice": 2, "cell": {"a": 3.812, "c": 10.426}, "sites": [["Zr", "2c", 0.25, 0.25, 0.2619], ["Ni", "2a", 0.75, 0.25, 0], ["Ni", "2c", 0.25, 0.25, 0.6447], ["Ga", "2b", 0.75, 0.25, 0.5], ["Ga", "2c", 0.25, 0.25, 0.8643]]}}, "values": {"formation_energy_eV_per_atom": -0.493, "energy_above_hull_meV_per_atom": 89, "cohesive_energy_eV_per_atom": 4.63, "band_gap_eV": 0.0, "states_at_fermi_level_per_eV_per_atom": 0.59, "unenhanced_sommerfeld_coefficient_mJ_per_K2_per_mol_of_atoms": 1.38, "density_g_per_cm3": 7.85, "volume_Å3_per_atom": 14.73, "magnetic_order": "ferromagnetic", "kind_of_order_is_decided_in_this_method": false, "net_moment_μB_per_formula_unit": 0.17, "dimensions_of_bonding": 3, "is_polar": false, "nearest_neighbours_Å": {"Ni–Ga": 2.26, "Zr–Ni": 2.89}, "neighbours": {"Zr": "8 Ni (4 at 2.89 and 4 at 3.23 Å) and 8 Ga (4 at 2.99 and 4 at 3.08 Å)", "Ni1": "4 Ga at 2.35 Å, 4 Ni at 2.71 Å and 4 Zr at 3.23 Å [distorted cuboctahedron]", "Ni2": "5 Ga (1 at 2.26 and 4 at 2.37 Å) and 4 Zr at 2.89 Å", "Ga1": "4 Ni at 2.37 Å, 4 Ga at 2.71 Å and 4 Zr at 3.08 Å [distorted cuboctahedron]", "Ga2": "5 Ni (1 at 2.26 and 4 at 2.35 Å) and 4 Zr at 2.99 Å"}, "shortest_distances_of_other_pairs_Å": {"Zr–Zr": 3.83}, "lowest_mixture_of_other_formulas": [{"formula": "Ni2ZrGa", "space_group": "P6_3/mmc", "share_of_atoms": 0.48, "formation_energy_eV_per_atom": -0.606, "structure_is_from": "OQMD"}, {"formula": "ZrNiGa2", "space_group": "Cmcm", "share_of_atoms": 0.32, "formation_energy_eV_per_atom": -0.641, "structure_is_from": "Alexandria"}, {"formula": "Ni2Ga3", "space_group": "P-3m1", "share_of_atoms": 0.2, "formation_energy_eV_per_atom": -0.426, "structure_is_from": "the Materials Project"}], "energy_above_that_mixture_meV_per_atom": 89}, "notes_on_the_results": {"notes": ["Another state ties with parallel spins, which are shown by convention.", "The Ni₂ZrGa in the mixture lies 66 meV per atom below a measured form, which is in space group Fm-3m (COD 1522464).", "The magnetic order is undecided, since the lowest states are too close to rank with confidence. DFT often gives a metal weak moments that the real one lacks, so this one's may not be real."]}, "run_times": {"relaxation_and_ground_state": ["The learned potential PET-OMat, first guess at the structure, which DFT may not use (10 atoms): 12 s on 4 vCPUs (AMD EPYC).", "r²SCAN single point, 5 runs (10 atoms): from 8 s (256 k-points, light settings) to 33 s (588 k-points, spin-polarised) on 4 vCPUs (Intel Xeon), summing to 1.9 min.", "r²SCAN single point, 9 runs (spin-polarised): from 12 s (20 atoms, 128 k-points, light settings) to 65 s (40 atoms, 64 k-points, light settings) on 16 vCPUs (Intel Xeon), summing to 4.7 min.", "r²SCAN relaxation, 2 runs (10 atoms, spin-polarised): 26 s (588 k-points, 6 steps) and 48 s (256 k-points, 10 steps) on 16 vCPUs (Intel Xeon).", "r²SCAN single point with band energies (10 atoms, 648 k-points, bands at 160 k-points, spin-polarised): 42 s on 16 vCPUs (Intel Xeon).", "Together these used 1.9 vCPU-hours."]}}